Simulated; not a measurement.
{"material": "amorphous W₆₅Al₁₉Ni₁₆", "nominal_atomic_percent": {"Al": 19.0, "Ni": 16.0, "W": 65.0}, "how_its_cells_were_made": "The learned potential PET-MAD-S 1.6 cooled 6 melts of about 100 atoms (starting temperature 3000 to 3300 K) at 33 to 100 K/ps, with its pressure corrected to DFT's, to 45% of their starting temperature, and then to 300 K in a few ps. VASP, in r²SCAN at one k-point, without spin, then relaxed each glass's atoms and volume at 0 K. So fast a quench leaves more disorder than a real glass has, and the composition may really crystallise or unmix.", "cells": 6, "density": {"method": "The volume that VASP's r²SCAN gave after the learned potential's quench.", "known_error": "Against 31 measured amorphous metals it was 3% high on average, and its root-mean-square error in a change was 9%.", "g_per_cm3": 14.8}, "resistivity": {"method": "Calculated by the Kubo–Greenwood formula, in r²SCAN without spin, by our plane-wave PAW DFT code, at 500 eV on a shifted 3×3×3 mesh. The formula's delta function is broadened to a half-width of 0.1 eV at 1/e of its height. The cells' conductivities are averaged over the axes and then over the cells. The structure is VASP's relaxed one, with no thermal motion, so the temperature enters only by the Fermi function. Spin–orbit coupling, localisation beyond the cell, and a real sample's impurities, voids and surfaces are left out.", "known_error": "It narrowly missed our bar on 93 measured amorphous metals with under 40% of Mn, Fe and Co. It was about 10% low on average, and the root-mean-square error of the logarithm was 26% (32% among films), against 53% for one constant. By a split made afterwards, the 71 that are based on transition metals give 21% against 28%, with 83% of clearly different pairs in the right order, where our bar is 85%. All ten that measure over 300 µΩ cm came out at 0.4 to 0.7 of that. Only one of the 93 held nitrogen, and none was a boride or phosphide of an early transition metal.", "numerical_tests": "In tests on other cells, a 4×4×4 mesh moved seven resistivities by −2 to +7%. In PBEsol, 200 atoms moved three glasses' by about 1%, and raised a better conductor's by 19%. Our own sum on VASP's matrix elements agreed within 3% in three cells, in r²SCAN and PBEsol.", "cautions": ["Some of these results are doubtful; see the notes after them."], "at_300_k_microohm_cm": 163.0, "its_standard_error_over_the_cells": 2.0, "by_cell_microohm_cm": {"1": 157.0, "2": 165.0, "3": 167.0, "4": 161.0, "5": 159.0, "6": 171.0}, "at_other_broadenings_microohm_cm": {"0.05 eV": 173.0, "0.2 eV": 159.0, "0.4 eV": 152.0}, "notes_on_the_results": {"cautions": ["In cell 6, Bragg reflections are stronger than in most of our glasses, and such partial order can lower the resistivity.", "In cells 2, 3, 5 and 6, the program found no broadening at which the conductivity is level at 300 K.", "Among the checked alloys that were calculated at 100 to 200 µΩ cm, one constant did as well as this method (22%), so a small difference from another such alloy may not be real."]}}, "thermal_conductivity": {"method": "The electrons' part is from the same Kubo–Greenwood sums, in r²SCAN without spin, by our plane-wave PAW DFT code. The vibrations' part is by the harmonic theory of Allen and Feldman, in r²SCAN without spin, by our plane-wave PAW DFT code. That relaxed the atoms of cells 1 and 2 again, and found the force constants by perturbation theory, at 500 eV and Γ with the levels smeared by 0.2 eV. They were interpolated to 4×4×4 wavevectors, and the theory's delta function was given a standard deviation of 0.5 to 0.53 meV. The structure is frozen at every temperature. Anharmonicity and the long free paths of sound waves are left out.", "known_error": "It failed our check on 17 totals from laboratories, with a root-mean-square error of the logarithm of 44%, against 42% for a guess from one resistivity for all. Without one paper's three Fe–Sn films, whose values are indirect, those are 27 and 39%. By a split made afterwards, the seven non-magnetic ones, all bulk glasses of Zr or Pd, give 9 and 15%, but are too few to judge by. The electrons' part has the resistivity's error. In five non-magnetic glasses the vibrations' part was 0.4 to 0.8 of what the measured total leaves after the Wiedemann–Franz law. Only room temperature was compared.", "total_at_300_k_w_per_m_k": 5.03, "electrons_part_at_300_k_w_per_m_k": 4.53, "their_lorenz_number_v2_per_k2": 2.47e-08, "vibrations_part_at_300_k_w_per_m_k": 0.5, "total_by_temperature_w_per_m_k": {"100 K": 1.9, "150 K": 2.71, "200 K": 3.49, "250 K": 4.26, "300 K": 5.03, "400 K": 6.59, "500 K": 8.17, "600 K": 9.77}}, "thermopower": {"method": "The same Kubo–Greenwood sums, in r²SCAN without spin, by our plane-wave PAW DFT code.", "known_error": "It isn't converged in the mesh or the broadening, and halving or doubling that flipped its sign in about a third of 270 alloys. In three papers' nine glasses, eight of them based on Ca or Ga, its sign was right, and its root-mean-square error was 4 µV/K, against 6 for guessing zero. It didn't follow their changes with composition.", "at_300_k_microvolt_per_k": 1.0, "its_standard_error_over_the_cells": 2.0, "at_other_broadenings_microvolt_per_k": {"0.05 eV": 1.3, "0.2 eV": 1.5}}, "density_of_states": {"method": "Our sums over the same levels, in r²SCAN without spin, by our plane-wave PAW DFT code, each broadened by exp(−x²/s²) with s = 0.15 eV, and counting both spins.", "known_error": "It wasn't checked against measurements. A measured Sommerfeld coefficient is larger than the bare one, by the electrons' coupling to vibrations and spins.", "at_the_fermi_level_per_ev_and_atom": 0.62, "bare_sommerfeld_coefficient_mj_per_k2_and_mole_of_atoms": 1.5, "by_depth_below_the_fermi_level_per_ev_and_atom": {"0.5 eV": 0.77, "1 eV": 0.93, "1.5 eV": 1.09, "2 eV": 1.2, "2.5 eV": 1.33, "3 eV": 1.37, "3.5 eV": 1.13, "4 eV": 0.76, "4.5 eV": 0.62, "5 eV": 0.67, "5.5 eV": 0.57, "6 eV": 0.35, "6.5 eV": 0.25, "7 eV": 0.19, "7.5 eV": 0.16, "8 eV": 0.13}}, "thermodynamics": {"method": "Our harmonic sums over the modes of cells 1 and 2, in r²SCAN without spin, by our plane-wave PAW DFT code, at constant volume and with no part for electrons or spins.", "known_error": "They weren't checked against measurements. They leave out anharmonicity, expansion, the glass transition and the configurational entropy.", "heat_capacity_j_per_g_k": {"100 K": 0.116, "150 K": 0.145, "200 K": 0.16, "250 K": 0.168, "300 K": 0.173, "400 K": 0.179, "500 K": 0.181, "600 K": 0.183}, "vibrational_entropy_at_300_k_j_per_k_and_mole_of_atoms": 33.8, "zero_point_energy_mev_per_atom": 32.7}, "notes_on_the_results": {"remarks": ["1 of the 6 melts showed Bragg peaks at first, and ended amorphous only when cooled again, faster."]}, "run_times": ["r²SCAN ground state and Kubo–Greenwood sums in our DFT code, 6 runs (97 to 103 atoms): 161 to 288 s each on 16 vCPUs (AMD EPYC).", "r²SCAN relaxation, perturbation theory and Allen–Feldman sums in our DFT code, 2 runs (97 to 103 atoms): 650 to 673 s each on 16 vCPUs (AMD EPYC)."]}